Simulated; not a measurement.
{"layers_of": "MoCp", "formula": "MoC5H5", "series": "Only the coverage changes.", "abbreviations": {"Cp": "cyclopentadienyl, C5H5"}, "face": "hexagonal MoSi₂(10-11)", "about": "Part of a network of reactions for the thermal atomic layer deposition of MoSi2 on itself. The slab was cut from the crystal at rev-vdW-DF2's lattice (a = 4.612, c = 6.600 Å), and is 6.8 Å thick, with its lowest 45% of atoms held and Si outermost. In rev-vdW-DF2 it had the lowest surface energy, by only 0.7%, of 24 endings of 6 low-index faces that aren't polar, each in its smallest cell, at chemical potentials midway between those of the film's equilibria with its two neighbouring solids. In rev-vdW-DF2's tests of this slab with Cl, CO and an adatom, a finer k-mesh than the energies' moved an energy of adsorption by up to 0.02 eV (1.5%), a wider cell (where the site was the same) by 0.02 eV (1.3%), and more held layers by 0.03 eV (2.0%), where the percentages are of those energies' mean size. The solid MoSi2 of a cycle's reactions is the usual form, against which this one's static energy is +0.028 eV an atom in rev-vdW-DF2. The film is taken to be this form of the crystal, though it may grow in another, or be amorphous.", "method": "Plane-wave PAW DFT in our DFT code. rev-vdW-DF2 made the structures and vibrations, from starts that learned potentials proposed, and r²SCAN+rVV10, optB88-vdW and RPBE are single points on those structures. optB88-vdW is close kin to rev-vdW-DF2, so their agreement shows little. RPBE has no dispersion, so it binds large fragments too weakly, to the slab and to each other. A star marks what is adsorbed. Energies are electronic, with no zero-point energy unless they say so. PET-MAD ran with D3 dispersion. The slab is Mo18Si42, with its lowest 27 atoms held, in a cell of 1.07 nm² by 27.5 Å, with a dipole correction. Its k-mesh is 2×2 shifted for structures and 3×3 for energies, which are extrapolated from a Gaussian smearing of 0.2 eV. Each energy had a search for lower electronic states. rev-vdW-DF2's also tested for a magnet, and the other methods have spin only where it found one. Each layer is the lowest that was found with every copy whole and touching the slab, and with no atom of the slab over about 1.8 Å from its site. It has to repeat with the cell, so an order that doesn't fit is missed. Copies may not come within bonding distance, of about 1.25 single bonds, except by metal, Si or B atoms, or as bare P. Nothing here tests a layer against breaking up, or against a compound of the film. The cell holds only a few copies, and some counts can't pack evenly in it. So where the binding jumps, and by how much, depends on the cell as well as on the ligand. ", "known_errors": ["Against 9 binding energies of H, O and small molecules on Ru, Rh and Ir, derived from measurements, the mean absolute error was 0.33 eV (29% of the mean size) in rev-vdW-DF2, 0.49 (43%) in r²SCAN+rVV10, 0.33 (29%) in optB88-vdW and 0.29 (25%) in RPBE. In rev-vdW-DF2, all of them were too strong. RPBE's error is mostly that of NH₃ and two alkanes, which it binds too weakly or not at all. In rev-vdW-DF2, 7 differences between them of over 0.2 eV (0.61 on average) were 25% off, and 100% had the right sign. So rev-vdW-DF2 missed our pass mark (0.2 eV and 25%, with differences under 50% off and 85% right in sign). Trends between faces are barely tested. No measured case had a halogen, a precursor or a large ligand, or was on Mo or a compound.", "Against the 7 densest layers seen in vacuum on Ru and Rh, the mean absolute error was 0.10 of a layer (17% of the mean size) in rev-vdW-DF2, 0.14 (23%) in r²SCAN+rVV10, 0.10 (17%) in optB88-vdW and 0.08 (14%) in RPBE. Ours end where one more molecule binds by under 30 kT, partly at assumed temperatures, and Cl's and Br's were 56% and 31% too dense in rev-vdW-DF2, though slow sticking may limit the measured ones. Against 2 measured falls of binding with coverage on Ru, the mean absolute error was 0.18 eV (41% of the mean size) in rev-vdW-DF2, 0.15 (34%) in r²SCAN+rVV10, 0.18 (40%) in optB88-vdW and 0.07 (16%) in RPBE. So rev-vdW-DF2 met our pass mark (20% in the layers, and 0.2 eV and 50% in the falls). No measured case was of a large ligand, or on Mo or a compound.", "For 42 random fragments and faces, a search twice as long from another seed differed by 0.010 eV a copy on average over 216 counts (4% of their mean change with coverage), and 0.24 at worst, where no atom of the slab had moved by over 0.8 Å. Where one had, it was 0.037 eV a copy on average over 69 counts (11% of their mean change with coverage), and 0.23 at worst.", "In 54 random cases with no spin in the narrower cells, VASP's r²SCAN+rVV10 gave the changes in a copy's mean energy with coverage within 0.011 eV of this program's on average (2.4% of their mean size), and 0.05 eV at worst."], "search": "At each count the learned potential PET-MAD began 80 to 96 relaxations, of ordered and random arrangements and of changes to the lowest. Another learned potential also ranked the lowest, with short anneals. DFT relaxed up to 5 of each count, and a lower one may exist.", "reaction": "Mo(solid) + 5 CH4(g) → Mo(Cp)* + 7.5 H2(g)", "how_to_read": "A further copy's energy is the mean for those added since the row before. Structures have z from the clean slab's highest atom, and leave out H. Distances between copies leave out H.", "clean_face_in_rev-vdW-DF2": {"sides_Å": [[10.36, 0.0], [-1.12, 10.3]], "repeats_of_its_smallest_cell": 3, "work_function_eV": 5.07, "highest_atoms_Å": "Si 7.35 4.27 -2.24; Si 4.27 0.84 -2.24; Si 0.07 7.71 -2.24; Mo 5.42 5.99 -2.35; Mo 2.34 2.56 -2.35; Mo 8.50 9.43 -2.35; Mo 9.78 3.63 -1.65; Mo 6.70 0.19 -1.65; Mo 2.50 7.06 -1.65; Mo 5.26 3.06 -1.21; Mo 1.06 9.92 -1.21; Mo 8.34 6.49 -1.21; Si 0.32 1.28 -1.00; Si 6.47 8.15 -1.00; Si 3.40 4.71 -1.00; Si 7.66 2.41 -0.60; Si 3.46 9.27 -0.60; Si 0.38 5.84 -0.60; Si 1.50 3.45 0.00; Si 8.78 0.02 0.00; Si 4.57 6.89 0.00; Si 6.31 5.17 0.00; Si 3.23 1.74 0.00; Si 9.38 8.61 0.00"}, "layers": [{"copies": 1, "per_nm²": 0.9, "each_further_copy_eV": {"rev-vdW-DF2": 4.26, "r²SCAN+rVV10": 4.77, "optB88-vdW": 4.26, "RPBE": 5.43, "range": "1.17 eV, 25% of their mean size (0.51 eV without RPBE)", "signs": "agree"}, "in_rev-vdW-DF2": {"copies_by_their_bonds": {"Mo to 1 Mo and 4 Si": 1}, "bonds_to_the_slab_Å": {"Mo–Mo": "2.73", "Mo–Si": "2.44 to 2.62"}, "mean_bader_charge_e": 0.3, "work_function_eV": 4.34, "largest_move_of_a_slab_atom_Å": 0.21, "structure_Å": "Mo 2.30 5.91 0.89; C 1.68 4.68 2.81; C 0.94 5.91 2.80; C 1.88 6.98 2.91; C 3.19 6.42 2.99; C 3.07 5.00 2.90"}}, {"copies": 2, "per_nm²": 1.9, "each_further_copy_eV": {"rev-vdW-DF2": 4.38, "r²SCAN+rVV10": 4.9, "optB88-vdW": 4.36, "RPBE": 5.79, "range": "1.43 eV, 29% of their mean size (0.54 eV without RPBE)", "signs": "agree"}, "mean_of_all_copies_eV": {"rev-vdW-DF2": 4.32, "r²SCAN+rVV10": 4.84, "optB88-vdW": 4.31, "RPBE": 5.61}, "in_rev-vdW-DF2": {"copies_by_their_bonds": {"Mo to 1 Mo and 4 Si": 2}, "bonds_to_the_slab_Å": {"Mo–Mo": "2.75 to 3.04", "Mo–Si": "2.44 to 2.61"}, "to_the_nearest_other_copy_Å": "3.48", "mean_bader_charge_e": 0.23, "work_function_eV": 4.01, "largest_move_of_a_slab_atom_Å": 0.24, "structure_Å": "Mo 5.44 9.21 1.02; C 4.68 9.04 3.21; C 3.91 10.05 2.58; C 4.80 11.13 2.23; C 6.11 10.77 2.67; C 6.04 9.47 3.25; Mo 2.27 5.84 0.91; C 1.36 4.56 2.67; C 0.94 5.91 2.82; C 2.11 6.70 3.06; C 3.24 5.83 3.05; C 2.79 4.51 2.79"}}, {"copies": 3, "per_nm²": 2.8, "each_further_copy_eV": {"rev-vdW-DF2": 4.48, "r²SCAN+rVV10": 5.07, "optB88-vdW": 4.46, "RPBE": 6.22, "range": "1.76 eV, 35% of their mean size (0.61 eV without RPBE)", "signs": "agree"}, "mean_of_all_copies_eV": {"rev-vdW-DF2": 4.37, "r²SCAN+rVV10": 4.91, "optB88-vdW": 4.36, "RPBE": 5.81}, "in_rev-vdW-DF2": {"copies_by_their_bonds": {"Mo to 1 Mo and 4 Si": 3}, "bonds_to_the_slab_Å": {"Mo–Mo": "2.91 to 3.12", "Mo–Si": "2.48 to 2.89"}, "to_the_nearest_other_copy_Å": "2.66 to 3.22", "contacts_of_bonding_length_between_copies": {"Mo–Mo": 1}, "mean_bader_charge_e": 0.22, "work_function_eV": 3.7, "largest_move_of_a_slab_atom_Å": 0.28, "structure_Å": "Mo 5.44 9.26 1.13; C 3.70 10.19 2.46; C 4.57 11.26 2.07; C 5.85 11.04 2.65; C 5.78 9.84 3.40; C 4.46 9.31 3.29; Mo 2.35 5.74 1.02; C 1.38 5.23 3.14; C 2.25 6.35 3.28; C 3.57 5.92 2.98; C 3.53 4.54 2.63; C 2.17 4.11 2.75; Mo 7.10 7.19 1.26; C 6.93 6.94 3.62; C 7.08 5.65 3.05; C 8.37 5.58 2.43; C 9.00 6.83 2.60; C 8.11 7.68 3.32"}}, {"copies": 4, "per_nm²": 3.7, "mean_of_all_copies_eV": {"rev-vdW-DF2": 4.63, "r²SCAN+rVV10": 5.16, "optB88-vdW": 4.6, "RPBE": 6.29}, "in_rev-vdW-DF2": {"copies_by_their_bonds": {"Mo to 1 Mo and 4 Si": 2, "Mo to 2 Mo and 4 Si": 1, "Mo to 2 Mo and 3 Si": 1}, "bonds_to_the_slab_Å": {"Mo–Mo": "2.76 to 3.26", "Mo–Si": "2.36 to 2.79"}, "to_the_nearest_other_copy_Å": "3.18 to 3.26", "mean_bader_charge_e": 0.1, "work_function_eV": 3.74, "largest_move_of_a_slab_atom_Å": 1.02, "structure_Å": "Mo 9.37 2.10 1.10; C 8.97 1.11 3.23; C 9.75 2.26 3.48; C 9.02 3.41 3.04; C 7.77 2.96 2.54; C 7.73 1.54 2.65; Mo 1.84 7.98 0.91; C 1.43 7.56 3.18; C 0.49 8.53 2.73; C 1.20 9.70 2.32; C 2.58 9.46 2.54; C 2.72 8.15 3.06; Mo 3.37 3.45 1.06; C 4.49 3.95 3.07; C 4.10 2.59 3.14; C 2.68 2.54 3.12; C 2.19 3.88 3.03; C 3.31 4.75 3.00; Mo 6.44 6.71 0.81; C 8.14 6.90 2.44; C 7.58 8.19 2.21; C 6.23 8.20 2.64; C 5.96 6.91 3.17; C 7.12 6.11 3.04"}}, {"copies": 5, "per_nm²": 4.7, "mean_of_all_copies_eV": {"rev-vdW-DF2": 5.2, "r²SCAN+rVV10": 5.75, "optB88-vdW": 5.15, "RPBE": 6.87}, "in_rev-vdW-DF2": {"copies_by_their_bonds": {"Mo to 1 Mo and 4 Si": 3, "Mo to 1 Mo and 5 Si": 1, "Mo to 2 Mo and 3 Si": 1}, "bonds_to_the_slab_Å": {"Mo–Mo": "2.71 to 3.33", "Mo–Si": "2.47 to 2.93"}, "to_the_nearest_other_copy_Å": "2.52 to 3.05", "contacts_of_bonding_length_between_copies": {"Mo–Mo": 2, "C–Mo": 1}, "mean_bader_charge_e": 0.15, "work_function_eV": 3.97, "largest_move_of_a_slab_atom_Å": 1.37, "structure_Å": "Mo 5.60 8.97 1.16; C 5.55 9.93 3.35; C 6.86 9.44 3.12; C 6.78 8.02 2.96; C 5.41 7.65 3.07; C 4.66 8.83 3.34; Mo 2.24 5.74 1.06; C 0.26 6.25 2.20; C 1.18 5.77 3.17; C 2.28 6.67 3.21; C 2.04 7.70 2.25; C 0.80 7.44 1.65; Mo 9.72 2.18 1.10; C 8.81 4.47 3.95; C 8.47 3.58 4.98; C 8.16 2.33 4.41; C 8.25 2.46 3.01; C 8.67 3.79 2.70; Mo 3.99 3.84 1.29; C 5.58 3.85 2.97; C 5.35 2.51 2.54; C 4.03 2.14 2.92; C 3.43 3.26 3.58; C 4.39 4.30 3.62; Mo -0.72 10.21 0.80; C -0.59 11.74 4.20; C -0.54 10.47 4.82; C 0.03 9.56 3.93; C 0.33 10.24 2.71; C -0.11 11.63 2.87"}}, {"copies": 6, "per_nm²": 5.6, "mean_of_all_copies_eV": {"rev-vdW-DF2": 5.79, "r²SCAN+rVV10": 6.36, "optB88-vdW": 5.74, "RPBE": 7.53}, "in_rev-vdW-DF2": {"copies_by_their_bonds": {"Mo to 1 Mo and 4 Si": 4, "Mo to 2 Si": 1, "Mo to 1 Mo and 3 Si": 1}, "bonds_to_the_slab_Å": {"Mo–Mo": "2.94 to 3.23", "Mo–Si": "2.41 to 2.83"}, "to_the_nearest_other_copy_Å": "2.39 to 2.52", "contacts_of_bonding_length_between_copies": {"Mo–Mo": 5, "H–Mo": 2, "C–Mo": 2}, "mean_bader_charge_e": 0.13, "work_function_eV": 3.94, "largest_move_of_a_slab_atom_Å": 0.87, "structure_Å": "Mo -2.36 9.88 2.29; C -0.74 11.30 2.89; C -0.08 10.07 2.56; C -0.48 9.10 3.54; C -1.31 9.75 4.48; C -1.47 11.10 4.10; Mo 6.62 -0.93 1.02; C 5.59 0.14 2.69; C 4.66 -0.15 3.73; C 5.36 -0.45 4.90; C 6.73 -0.36 4.64; C 6.95 -0.01 3.26; Mo 2.28 5.69 0.99; C 1.13 7.47 1.78; C 0.39 6.29 2.10; C 1.19 5.53 3.01; C 2.37 6.26 3.28; C 2.35 7.45 2.50; Mo 9.54 2.12 1.16; C 9.01 3.57 3.22; C 7.78 2.85 3.35; C 7.47 2.72 4.71; C 8.47 3.40 5.45; C 9.41 3.91 4.55; Mo 6.55 7.14 1.39; C 5.40 5.94 2.90; C 5.54 7.22 3.48; C 6.92 7.42 3.71; C 7.63 6.26 3.29; C 6.68 5.34 2.81; Mo 3.59 3.55 1.21; C 2.40 2.81 4.50; C 3.25 3.66 5.25; C 4.43 3.83 4.55; C 4.35 3.09 3.31; C 3.07 2.42 3.33"}}], "denser_layers": "With 7 copies PET-MAD's relaxations left no such layer: two copies came within bonding distance (21 starts); a copy broke up (6 starts); a copy rose out of contact with the slab (5 starts). DFT didn't try that count. ", "lower_structures": ["In rev-vdW-DF2, with 4 in the cell, a start in which one of the slab's atoms left its site ended 0.47 eV a cell lower, so that layer is at best metastable."], "whether_the_methods_agree_on_further_copies": {"margin_eV": 0.05, "on_each_member's_sign": {"agree": 3, "disagree": 0}, "on_each_pair's_order": {"agree": 3, "disagree": 0}}, "doubts": ["Some of these results are doubtful; see the notes after them."], "notes_on_the_results": {"doubts": ["With 4, 5, 6 in the cell, atoms of the slab move by up to 1.4 Å, which the listed structures don't show. So those energies include a lifting of atoms or a rebuilding of the face, which wasn't searched for itself. They can lie several eV a cell above the lowest, so no further copy's energy is listed between such a row and the next."]}, "run_times": ["a search for a fragment's layers with the learned potential PET-MAD (159 atoms): 4,147 s on 16 vCPUs (Intel Xeon).", "anneals by molecular dynamics, and relaxations with a learned potential, and not DFT, 6 runs (71 to 126 atoms): 105 to 208 s each on one shared H100.", "relaxations with a learned potential, and not DFT, 6 runs (71 to 126 atoms): 2 to 4 s each on one shared H100.", "rev-vdW-DF2 relaxation of a slab in our DFT code, 26 runs (60 to 126 atoms): 34 to 1,192 s each on 16 vCPUs (AMD EPYC, Intel Xeon).", "rev-vdW-DF2 single point on a slab in our DFT code, with a search for lower electronic states, 8 runs (60 to 126 atoms): 16 to 863 s each on 16 vCPUs (AMD EPYC, Intel Xeon).", "r²SCAN+rVV10 single point on a slab in our DFT code, with a search for lower electronic states, 7 runs (60 to 126 atoms): 78 to 266 s each on 16 vCPUs (AMD EPYC, Intel Xeon).", "optB88-vdW single point on a slab in our DFT code, with a search for lower electronic states, 7 runs (60 to 126 atoms): 41 to 120 s each on 16 vCPUs (AMD EPYC, Intel Xeon).", "RPBE single point on a slab in our DFT code, with a search for lower electronic states, 7 runs (60 to 126 atoms): 20 to 34 s each on 16 vCPUs (AMD EPYC, Intel Xeon)."]}